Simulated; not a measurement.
{"property": "formation energy and charge levels of a defect in a 2D semiconductor or insulator", "host": "monolayer WS₂ (2H) under 2% biaxial tension", "formula": "WS2", "defect": "an adatom of N", "symbol": "N_ad", "series": ["Adatoms on monolayer WS₂ under 2% biaxial tension, with what is put in changing", "N_ad in monolayer WS₂, with the biaxial strain changing"], "method": "Plane-wave PAW DFT in our DFT code, on a free-standing monolayer that repeats only in its plane, with no symmetry and no vibrations. r²SCAN+rVV10 made 109 rough relaxations in a cell of 48 sites at one k-point, from different sites, remade bonds, random moves and net spins, and from the lowest neutral shapes among 120 relaxations in a learned potential. The search had no starts from the learned potential PET-MAD. In 3,051 other cases its starts gave a neutral form over 0.1 eV (4% of a typical gap) below the other first starts' in 1.0%, and such a form of another defect in 2.4%. That test covered only neutral states. r²SCAN+rVV10 relaxed the lowest few at each charge in the main cell of 108 sites at Γ, and HSE06, which has no dispersion here, relaxed the lowest few of those, and each charge's shape at the next. r²SCAN+rVV10 also tried HSE06's lowest. rev-vdW-DF2 relaxed only r²SCAN+rVV10's lowest, or failing that HSE06's. Each of these three functionals has its own lattice, which is strained and held. Forces were brought under 0.025 eV/Å. The charges from −2 to +2 were tried. The screened hybrid is a single point on HSE06's structure. It is r²SCAN with a share of exact exchange that follows the sheet's calculated screening, from 6% at short range to 100% at long range. Spin–orbit coupling is only in the values that name it, which are single points with any moment along the normal. Each listed charge's lowest state in the main cell was tested by our DFT code's search for lower electronic states. A charged cell is corrected to a lone defect by our own form of the dielectric-slab correction (after Komsa and others, Phys. Rev. X 4, 031044), with r²SCAN+rVV10's static polarisabilities and the far atoms' potentials.", "lab_check_and_known_error": "This kind missed its lab check for levels, sites and ionisation energies, and passed it for the type of doping. The levels were measured by tunnelling in Mo and W dichalcogenides on substrates, while these sheets are free, and are themselves uncertain by 0.1 to 0.35 eV. With spin–orbit shifts added, HSE06's one-electron levels missed 21 measured depths by 0.30 eV on average (14% of the gap, against a mark of 10%), mostly by being shallower, and ordered 87% of clearly different pairs rightly. Its charge transition levels missed 12 by 0.29 eV (15%), the screened hybrid's by 0.27 (14%), and both ordered only 55% rightly. HSE06 had the measured type of doping in 24 of 26 cases, and the site, shape or spin in 10 of 14, some of them measured on thicker crystals, and two hosts' ionisation energies missed by 3% on average. Before doubtful measurements were set aside those were 25 of 29, 10 of 15 and, for three hosts, 6%. No formation energy was checked against a measurement. In r²SCAN+rVV10, and mostly in Mo and W dichalcogenides, a cell about twice as large moved formation energies and levels by 0.02 eV on average (under 1% of the mean energy or gap), though a shallow carrier's can move by 0.2. In that functional VASP repeated 49 formation energies to 0.02 eV on average (0.7% of their mean size), and 99 levels to under 0.01 eV (0.3% of the gap). In 59 cases from across this kind, a search with three times the starts found an HSE06 state that was over 0.1 eV lower (4% of a typical gap) at 10 of 195 charges, by up to 0.85 eV, though at none in a Mo or W dichalcogenide.", "definitions": "A defect counts as named while its guests stay near their sites and no other atom leaves its own by most of a bond. Other defects of the same atoms, such as swaps, weren't searched in full. Charge transition levels are thermodynamic, between the lowest shapes and spins found at each charge, and include the weakly screened energy of charging a sheet in vacuum. Of the band gaps, only the screened hybrid's and G₀W₀'s have that energy too, so a level just beyond another method's edge (a negative depth) can be inside a free sheet's gap. The screened hybrid's depths can be a few tenths of an eV too large, as its gap is mostly wider than G₀W₀'s and lacks spin–orbit coupling. A substrate or a dielectric would narrow the gap, and make donors and acceptors shallower. A carrier spreads over the cell if its mean weight on the outer half of the atoms is over 60% of that on all. A charge that is only such a carrier isn't counted, and a method that doesn't hold a charge has no value for its levels. A defect that is positive at mid-gap acts as a donor, and one that is negative as an acceptor, while a neutral one may still be a deep trap. There two charges are given where a level lies within 0.1 eV, and a neutral defect's spread carrier counts as given up. The screening length is 2π times the in-plane polarisability. One-electron levels are Kohn–Sham eigenvalues above that method's valence band, aligned by the far atoms with no charge correction. They're among the ten bands on either side of the last filled one, less those that spread over the cell. Without spin or spin–orbit coupling each holds two electrons. HSE06's solid reservoirs have r²SCAN+rVV10's cells, which are scaled to its own minimum unless they hold layers, chains or molecules. In a limit that is rich in one of the host's elements, the monolayer sets the other's, and no further compound is considered. A method in which the monolayer is unstable against its elements has no such limits. Heights count from the bent sheet, and nearest atoms are in Å from the defect's middle, with z along the normal. Moments are Hirshfeld's. A small v is a vacancy.", "notes": ["In HSE06 and r²SCAN+rVV10 neutral N_ad is metastable, since the same atoms are lower as another defect, which is described at the end. No barrier between them was calculated, and no other neutral value is of that form.", "At the charge +2, r²SCAN+rVV10 didn't hold a further hole at the defect.", "At the charge -2, r²SCAN+rVV10 didn't hold a further electron at the defect."], "host_values": {"lattice_constants_Å": {"HSE06": [3.222], "r²SCAN+rVV10": [3.233], "rev-vdW-DF2": [3.237]}, "bonds_in_HSE06_Å": {"W–S": [2.41]}, "band_gap_eV": {"HSE06": 1.87, "screened hybrid": 2.42, "r²SCAN+rVV10": 1.47, "rev-vdW-DF2": 1.45, "r²SCAN+rVV10 with spin–orbit coupling": 1.43}, "valence_band_from_the_vacuum_eV": {"HSE06": -6.02, "screened hybrid": -6.32, "r²SCAN+rVV10": -5.82, "rev-vdW-DF2": -5.87, "r²SCAN+rVV10 with spin–orbit coupling": -5.79}, "static_screening_length_in_r²SCAN+rVV10_Å": 39.2, "formation_energy_eV_per_formula_unit": {"HSE06": -2.7, "r²SCAN+rVV10": -2.51, "rev-vdW-DF2": -2.45}}, "formation_energy_when_neutral_eV": {"caution": "Some of these results are doubtful; see the notes after them.", "from N₂ gas": {"HSE06": 4.06, "r²SCAN+rVV10": 3.69, "rev-vdW-DF2": 3.55}, "notes_on_the_results": {"caution": ["At the charge 0 the same atoms were 1.4 eV lower as another defect, in HSE06, which isn't counted."]}}, "energy_released_as_the_free_neutral_atom_joins_the_sheet_eV": {"HSE06": 0.84, "r²SCAN+rVV10": 1.1, "rev-vdW-DF2": 1.61}, "charge_with_the_Fermi_level_at_mid_gap": {"HSE06": "0", "screened hybrid": "0", "r²SCAN+rVV10": "0", "rev-vdW-DF2": "0"}, "charges_stable_within_the_gap": {"HSE06": [1, 0, -1], "screened hybrid": [1, 0, -1]}, "charge_transition_levels": [{"transition": "(+1/0)", "caution": "Some of these results are doubtful; see the notes after them.", "from_the_vacuum_eV": {"HSE06": -5.62, "screened hybrid": -5.67, "r²SCAN+rVV10": -5.64, "rev-vdW-DF2": -5.65, "r²SCAN+rVV10 with spin–orbit coupling": -5.63}, "above_the_valence_band_eV": {"HSE06": 0.41, "screened hybrid": 0.65, "r²SCAN+rVV10": 0.18, "rev-vdW-DF2": 0.21, "r²SCAN+rVV10 with spin–orbit coupling": 0.16}, "below_the_conduction_band_eV": {"HSE06": 1.47, "screened hybrid": 1.77, "r²SCAN+rVV10": 1.29, "rev-vdW-DF2": 1.24, "r²SCAN+rVV10 with spin–orbit coupling": 1.26}, "notes_on_the_results": {"caution": ["At the charge +1 the same atoms were 0.9 eV lower as another defect, in r²SCAN+rVV10's rough search, which isn't counted. At the charge 0 the same atoms were 1.4 eV lower as another defect, in HSE06, which isn't counted."]}}, {"transition": "(0/-1)", "caution": "Some of these results are doubtful; see the notes after them.", "from_the_vacuum_eV": {"HSE06": -4.69, "screened hybrid": -4.7, "r²SCAN+rVV10": -4.74, "rev-vdW-DF2": -4.85, "r²SCAN+rVV10 with spin–orbit coupling": -4.74}, "above_the_valence_band_eV": {"HSE06": 1.34, "screened hybrid": 1.62, "r²SCAN+rVV10": 1.08, "rev-vdW-DF2": 1.01, "r²SCAN+rVV10 with spin–orbit coupling": 1.05}, "below_the_conduction_band_eV": {"HSE06": 0.54, "screened hybrid": 0.8, "r²SCAN+rVV10": 0.39, "rev-vdW-DF2": 0.44, "r²SCAN+rVV10 with spin–orbit coupling": 0.38}, "notes_on_the_results": {"caution": ["At the charge 0 the same atoms were 1.4 eV lower as another defect, in HSE06, which isn't counted. At the charge -1 the same atoms were 0.2 eV lower as another defect, in r²SCAN+rVV10's rough search, which isn't counted."]}}], "agreement_of_the_methods": "HSE06, r²SCAN+rVV10 and rev-vdW-DF2 agree on the sign of the formation energy from the elements, and span 0.51 eV, or 13% of the largest. HSE06, screened hybrid, r²SCAN+rVV10 and rev-vdW-DF2 agree on its charge at mid-gap. From the vacuum, the 4 functionals' (+1/0) levels span 0.05 eV, or 3% of HSE06's gap. From the vacuum, the 4 functionals' (0/-1) levels span 0.16 eV, or 9% of HSE06's gap.", "states": [{"charge": 1, "method": "HSE06", "net_spin_μB": 0, "structure": "One N lies 1.46 Å from the sheet's middle plane, with 1 S at 1.58 Å and 2 W at 1.99 and 2.33 Å. Of the host's atoms, these have drawn apart: S–W from 2.41 to 3.16 Å.", "Bader_charges_e": ["N -1.40"], "one_electron_levels_in_the_gap_eV": {"HSE06": ["1.20: empty, 44% on W, 42% on S, 14% on N"], "r²SCAN+rVV10 with spin–orbit coupling": ["0.74 (×2): empty"]}, "charge_correction_eV": 0.76, "nearest_atoms": ["N 0.00 0.00 1.56", "S 0.81 1.32 1.90", "W 0.51 -1.28 0.13", "W -1.05 1.63 0.26", "S -1.16 -2.28 1.59", "S -2.75 0.65 1.66", "S 0.60 0.70 -1.27", "S 2.18 -2.16 1.60", "W 2.31 1.71 0.10", "W -2.72 -1.23 0.08"]}, {"charge": 0, "method": "HSE06", "net_spin_μB": 1, "structure": "One N lies 1.47 Å from the sheet's middle plane, with 1 S at 1.59 Å and 2 W at 2.11 and 2.13 Å. Of the host's atoms, these have drawn apart: S–W from 2.41 to 3.03 Å and S–W from 2.41 to 3.08 Å.", "largest_moments_μB": ["S 0.50", "N 0.13", "W 0.06", "W 0.05"], "Bader_charges_e": ["N -1.48"], "one_electron_levels_in_the_gap_eV": {"HSE06": ["0.07: up, filled, 54% on W, 38% on S, 8% on N", "0.09: down, filled, 53% on W, 38% on S, 9% on N", "1.30: down, empty, 62% on S, 27% on W, 11% on N"], "r²SCAN+rVV10 with spin–orbit coupling": ["0.10 (×2): filled", "0.73: empty"]}, "nearest_atoms": ["N 0.00 0.00 1.54", "S 1.27 0.80 2.09", "W 0.56 -1.46 0.13", "W -1.01 1.25 0.14", "S -1.06 -2.48 1.59", "S -2.69 0.36 1.59", "S 0.71 0.43 -1.32", "W 2.43 1.43 0.09", "S 2.24 -2.36 1.62", "S -0.95 3.16 1.63", "W -2.61 -1.48 0.03"], "next_states_found": [{"higher_by_eV": {"HSE06": 0.15}, "net_spin_μB": 1, "structure": "One N lies 1.49 Å beyond the sheet's outer plane of atoms, in line with a site of S along the normal, with 1 S at 1.54 Å."}]}, {"charge": -1, "method": "HSE06", "net_spin_μB": 0, "structure": "One N lies 1.34 Å from the sheet's middle plane, with 1 S at 1.66 Å and 2 W at 2.03 Å. Of the host's atoms, these have drawn apart: S–W from 2.41 to 3.12 Å (×2).", "Bader_charges_e": ["N -1.42"], "one_electron_levels_in_the_gap_eV": {"HSE06": ["0.57: filled, 39% on W, 35% on S, 26% on N", "0.63: filled, 67% on S, 24% on W, 9% on N"], "r²SCAN+rVV10 with spin–orbit coupling": ["0.55 (×2): filled", "0.67 (×2): filled"]}, "charge_correction_eV": 0.77, "nearest_atoms": ["N 0.00 0.00 1.42", "S 1.27 0.73 2.20", "W 0.51 -1.49 0.14", "W -1.03 1.19 0.14", "S -1.09 -2.52 1.60", "S -2.73 0.32 1.60", "S 0.71 0.41 -1.32", "W 2.41 1.39 0.14", "S 2.20 -2.39 1.62", "S -0.97 3.10 1.62", "W -2.65 -1.53 0.03"], "next_states_found": [{"higher_by_eV": {"HSE06": 0.29}, "net_spin_μB": 0, "structure": "One N lies 1.49 Å beyond the sheet's outer plane of atoms, in line with a site of S along the normal, with 1 S at 1.48 Å."}]}], "lowest_neutral_shapes_of_the_search": [{"method": "r²SCAN+rVV10, roughly, in the small cell", "above_the_lowest_eV": 0.0, "net_spin_μB": 1, "structure": "One N lies 1.46 Å from the sheet's middle plane, with 1 S at 1.60 Å and 2 W at 2.12 and 2.14 Å. Of the host's atoms, these have drawn apart: S–W from 2.42 to 3.06 Å and S–W from 2.42 to 3.08 Å."}, {"method": "r²SCAN+rVV10, roughly, in the small cell", "above_the_lowest_eV": 0.13, "net_spin_μB": 1, "structure": "One N lies 1.49 Å beyond the sheet's outer plane of atoms, in line with a site of S along the normal, with 1 S at 1.54 Å."}, {"method": "r²SCAN+rVV10, roughly, in the small cell", "above_the_lowest_eV": 0.3, "net_spin_μB": 1, "structure": "One N lies 0.37 Å beyond the sheet's outer plane of atoms, with 1 S at 1.60 Å and 1 W at 2.10 Å. Of the host's atoms, these have drawn apart: S–W from 2.42 to 3.14 Å."}, {"method": "r²SCAN+rVV10, roughly, in the small cell", "above_the_lowest_eV": 1.02, "net_spin_μB": 1, "structure": "One N lies 0.69 Å beyond the sheet's outer plane of atoms, with 1 S at 1.56 Å and 1 W at 2.22 Å."}], "the_same_neutral_atoms_as_another_defect": {"lower_by_eV": {"HSE06": 1.43, "r²SCAN+rVV10": 1.4}, "method": "HSE06", "net_spin_μB": 1, "structure": "One S lies 1.25 Å outwards and 0.07 Å sideways from a site of S, with 1 N at 1.67 Å. From it, that site's other neighbours are 3 W at 3.28 and 3.37 (×2) Å. One N lies 0.42 Å inwards from a site of S, with 1 S at 1.67 Å and 3 W at 2.13 (×2) and 2.16 Å."}, "run_times": ["r²SCAN+rVV10 single point in our DFT code (48 atoms): 14 s on 4 vCPUs (AMD EPYC).", "r²SCAN+rVV10 rough relaxations of the search, up to eight in turn, in our DFT code, 19 runs (49 atoms): 33 to 2,234 s each on 4 vCPUs (AMD EPYC 9755).", "relaxations with a learned potential, and not DFT (49 atoms): 3 s on one shared H100.", "r²SCAN+rVV10 single point in our DFT code, 5 runs (108 to 109 atoms): 50 to 159 s each on 16 vCPUs (AMD EPYC 9755, Intel Xeon, Intel Xeon 6975P-C).", "r²SCAN+rVV10 relaxation in our DFT code, 12 runs (109 atoms): 93 to 921 s each on 16 vCPUs (AMD EPYC 9755, Intel Xeon 6975P-C, Intel Xeon Platinum 8488C).", "HSE06 single point in our DFT code (108 atoms): 10 s on one H200.", "HSE06 relaxation in our DFT code, 8 runs (109 atoms): 14 to 35 s each on one H100.", "r²SCAN+rVV10 search for a lower electronic state in our DFT code, 4 runs (109 atoms): 390 to 687 s each on 16 vCPUs (AMD EPYC 9755).", "HSE06 search for a lower electronic state in our DFT code, 4 runs (109 atoms): 39 to 59 s each on one H100.", "screened hybrid single point in our DFT code (108 atoms): 886 s on 16 vCPUs (AMD EPYC 9755).", "screened hybrid single point with a search for a lower electronic state in our DFT code, 3 runs (109 atoms): 46 to 97 s each on one H100.", "rev-vdW-DF2 single point in our DFT code (108 atoms): 44 s on 16 vCPUs (Intel Xeon).", "rev-vdW-DF2 relaxation with a search for a lower electronic state in our DFT code, 3 runs (109 atoms): 126 to 340 s each on 16 vCPUs (AMD EPYC 9755).", "r²SCAN+rVV10 spin–orbit single point in our DFT code (108 atoms): 17 s on one H100.", "r²SCAN+rVV10 spin–orbit single point with a search for a lower electronic state in our DFT code, 3 runs (109 atoms): 18 to 35 s each on one H100."]}